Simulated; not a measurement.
{"formula": "Na3DyCl6", "space_group": "P2_1/c", "property": "point defect", "of": {"defect": "interstitial H"}, "method": {"name": "HSE06 supercell at one k-point, with the atoms held where r²SCAN+rVV10 left them after a search in PBEsol, and corrected for its size", "program": "VASP 6.6.1, with our DFT code for the band gap and the permittivities, and pydefect 0.10.1 for the correction", "known_error": "Hydrogen's levels were 0.09 eV from measured ones on average in eight semiconductors, though in wide gaps it came out deep where a shallow state is also seen."}, "notes": ["Charges from +1 to −1 were calculated, in a supercell of 60 atoms whose images lie 9.9 Å apart. There, at one mean-value k-point, away from Γ, VASP relaxed eleven defect structures with PBEsol, and then, with r²SCAN+rVV10, the best at each charge that the defect held. A relaxation stops, often at its first step in the second functional, once it is predicted to gain under 4 meV more in the first or 8 meV in the second, and that gain is counted. One that runs out of steps may have up to 50 meV left. The size correction (after Kumagai and Oba) uses a static permittivity taken as 7 to 40 by axis. In our DFT code's perturbation theory with r²SCAN a polar vibration is too near zero in frequency to fix the permittivity, and that vibration is taken as real and very soft.", "Only its likeliest places were calculated, so a lower one may have been missed. Only the nearest neighbours are listed, so longer bonds may be left out.", "The remaining notes are on the crystal's structure and ground state.", "Dy is calculated as trivalent, with its 4f electrons held in the core, so their moment and levels are left out. Its PAW file is pslibrary's, regenerated with an added f projector that was set by agreement with VASP.", "The gap in r²SCAN+rVV10 is usually too narrow, but the 4f levels that are left out, above all Pr's and Tb's, can really lie inside a wide gap, and make the real one narrower still."], "caution": "Some of these results are doubtful; see the notes after them.", "values": {"host_band_gap_eV": 6.77, "stable_charges": [1, -1], "transition_levels": [{"charges": "+1/-1", "above_valence_band_eV": 3.87, "below_conduction_band_eV": 2.89}]}, "structure": {"cell": {"a": 6.7, "b": 7.226, "c": 11.932, "beta": 122.89}, "sites": [["Na", "2a", 0, 0, 0], ["Na", "4e", 0.2077, 0.0882, 0.7418], ["Dy", "2d", 0.5, 0, 0.5], ["Cl", "4e", 0.1114, 0.1802, 0.4313], ["Cl", "4e", 0.2518, 0.6917, 0.4205], ["Cl", "4e", 0.4052, 0.0625, 0.2576]], "relaxed_in": "r²SCAN+rVV10", "starting_structure": "a measured one from the Crystallography Open Database"}, "ground_state": {"method": "r²SCAN+rVV10", "program": "our DFT code", "energy_above_hull_meV_per_atom": 7, "magnetic_order_without_4f_moments": "none"}, "notes_on_the_results": {"notes": ["VASP then ran HSE06 on three of the defect's structures and on the perfect cell, with the atoms held. Those are the states that were stable in r²SCAN or might become so, and the hybrid hasn't tested any other charge. The valence-band top is the perfect cell's highest level, moved by r²SCAN's step from its k-point to the true top, and the gap of 6.8 eV is HSE06's by our DFT code. The 4f electrons of Dy are held in the core, so any band edge, level or trapping that they would bring is left out.", "As the Fermi level rises through the gap, the defect's charge goes from +1 to −1. (+1/−1) lies 3.87 eV above the valence-band top and 2.89 eV below the conduction-band bottom. It takes more than one electron at once (negative U), and there the charge 0 lies 0.76 eV higher.", "Counting from the valence-band top, the study from r²SCAN+rVV10's energies, in the same gap, has (+1/−1) at 3.78 eV.", "At a charge of +1, it has 2 Cl at 1.53 to 1.60 Å. At a charge of −1, it has 1 Dy at 2.07 Å and 2 Na at 2.15 to 2.38 Å.", "HSE06 often makes so wide a gap too narrow, by a few tenths of an eV or, in the widest, by over 2 eV, so levels may lie further from one edge or both than is given, and one just inside the true gap may be missed."]}, "run_times": {"this_property": ["Our DFT code, r²SCAN single point (20 atoms, 24 k-points): 13 s on 4 vCPUs (Intel Xeon).", "Our DFT code, r²SCAN single point (20 atoms, 90 k-points): 13 s on 16 vCPUs (Intel Xeon).", "Our DFT code, r²SCAN single point with band energies, 2 runs (20 atoms, 24 k-points): 7 s (bands at 51 k-points) and 10 s (bands at 24 k-points) on 16 vCPUs.", "Our DFT code, r²SCAN single point with band energies (20 atoms, 40 k-points, bands at 4 k-points): 23 s on 4 vCPUs (Intel Xeon).", "Our DFT code, HSE06 single point with band energies (20 atoms, 12 k-points, bands at 3 k-points): 85 s on 16 vCPUs (Intel Xeon).", "Our DFT code, r²SCAN DFPT Γ-point phonons, permittivity and Born charges with their ground state (20 atoms, 24 k-points, 96-point k-mesh for the field's response in a reduced basis): 10 min on 16 vCPUs (Intel Xeon).", "pydefect, finite-size charge corrections, 13 runs: 2 to 4 s each on 4 vCPUs (AMD EPYC), summing to 36 s.", "Its runs, timed or not, include those on the perfect crystal, and the semilocal search for the defect's structures."]}}